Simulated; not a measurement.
{"formula": "Ba2PCl", "space_group": "R-3m", "property": "lattice thermal conductivity", "of": {"temperature_K": 600}, "method": {"name": "the phonons' Boltzmann equation with three-phonon, four-phonon and isotope scattering, and wave-like tunnelling between branches, on forces from r²SCAN+rVV10", "program": "The DFT code, phono3py 4.13 and FourPhonon 1.3, with our own scripts for the force constants", "known_error": "In our tests near 300 K, some in PBEsol, crystals that were too anharmonic for this method or had imaginary modes came out at 0.3 to 4 times the measured value."}, "notes": ["Wavevectors q are in the reciprocal axes of the conventional cell.", "The remaining notes are on the crystal's structure and ground state.", "The gap in r²SCAN+rVV10 is typically 20 to 30% too narrow, by our tests."], "caution": "Some of these results are doubtful; see the notes after them.", "structure": {"cell": {"a": 4.644, "c": 22.351}, "sites": [["Ba", "6c", 0, 0, 0.2579], ["P", "3a", 0, 0, 0], ["Cl", "3b", 0, 0, 0.5]], "relaxed_in": "r²SCAN+rVV10", "starting_structure": "a measured one from the Crystallography Open Database"}, "values": {"conductivity_W_per_m_K": null}, "ground_state": {"method": "r²SCAN+rVV10", "program": "dft", "energy_above_hull_meV_per_atom": 0, "magnetic_order": "none"}, "notes_on_the_results": {"notes": ["The conductivity isn't settled, since at 600 K the calculated widths of its phonons are on average 8.5% of their frequencies, and we trust this perturbation theory only up to 8%. Without four-phonon scattering, whose calculated rates are unsure once they are so high, the mean width would be 3.5%. The fitted force constants give no imaginary phonon.", "The solution itself came to 1.20 W/(m K), as a mean over directions. That and the figures below may be far off, and count as no values. In our tests, crystals that were too anharmonic mostly came out at 0.4 to 0.9 times their measured conductivities, but CuI at 4 times. The force constants were fitted to the forces in 108 randomly displaced supercells, with Born charges found by perturbation theory with r²SCAN.", "By direction, the solution came to 1.46 W/(m K) in the plane of a and b, and 0.69 along c.", "The heat capacity is 1.18 MJ/(m³ K). In displacements as large as classical thermal motion's, the cubic forces are 29% of the harmonic ones. The strongest bonds set that figure, which says little of a loosely held atom. Over all the modes, most of which carry little heat, the phonons' widths are on average 8.5% of their frequencies, and would be 3.5% without four-phonon scattering. Four-phonon collisions make 23% of the scattering of those that carry the heat.", "Half of the heat is carried by phonons below 52 cm⁻¹, and nine tenths below 93, in a spectrum that reaches 262. Half is carried by free paths of over 7.4 nm, in modes that hold 5.0% of the heat capacity. Half is carried by phonons that are faster than 1.7 km/s, and half by those that live longer than 3.9 ps. These medians follow whichever modes still carry the heat, so more scattering can raise them. Those figures are of the mean over directions. In the worst one, half of the heat is carried by modes that hold 1.7% of the heat capacity, and the carriers' velocities have a median component that way of 1.00 km/s, and their lifetimes a median of 4.1 ps. In the best, those are 3.1%, 1.4 km/s and 3.9 ps.", "By frequency, in steps of 20 cm⁻¹ from zero, the shares of the heat are 9, 23, 32, 19, 9, 1, 0, 0, 0 and 2%, with 4% above 200. By branch, counted from the lowest at each wavevector, the first 6 carry 34, 28, 20, 5, 5 and 0%, and the other 6 together 8%.", "These are the 8 modes with the largest shares of the heat on this mesh of 3,249 wavevectors, each with its number of equivalent wavevectors, its frequency, speed and lifetime, and their joint share: branch 3 at q = (1/19, 0, 0), ×6, 17 cm⁻¹, 4.0 km/s, 8.6 ps, 1.1%; branch 2 at q = (2/19, 0, 1/3), ×6, 20 cm⁻¹, 1.9 km/s, 51 ps, 1.1%; branch 1 at q = (1/19, 0, 1/3), ×6, 11 cm⁻¹, 1.8 km/s, 41 ps, 1.1%; branch 2 at q = (1/19, 0, 0), ×6, 10 cm⁻¹, 2.4 km/s, 21 ps, 1.0%; branch 3 at q = (0, 0, 1/3), ×2, 15 cm⁻¹, 3.0 km/s, 27 ps, 0.9%; branch 3 at q = (1/19, 1/19, 0), ×6, 29 cm⁻¹, 3.8 km/s, 8.2 ps, 0.8%; branch 1 at q = (0, 1/19, 1/3), ×6, 12 cm⁻¹, 1.9 km/s, 27 ps, 0.8%; branch 1 at q = (1/19, 1/19, 2/3), ×12, 21 cm⁻¹, 1.6 km/s, 24 ps, 0.7%. The modes nearest Γ also stand for the longer waves that the mesh misses, so their shares, and those of the lowest frequencies, depend on the mesh. The four-phonon rates are sampled at random, so the lifetime and share of a mode that is scattered mostly that way can be far off.", "It would be 35% higher without four-phonon scattering, the same with one isotope of each element, and 1% lower by relaxation times, which treat every collision as resisting the flow. Tunnelling between modes gives 9% of it, or 0.11 W/(m K), which is left out of the shares of the heat above. Our own correction for the longest sound waves, which phono3py's mesh samples poorly, gives 3% of the conductivity. In grains of 100 nm, whose walls scatter every phonon, it is 1.09 W/(m K), or 91% as much. Of the heat in those grains, tunnelling aside, half is carried below 54 cm⁻¹ and nine tenths below 96, and the lowest three branches carry 80%. With the bulk crystal's tunnelling, the conductivity within such a grain is 1.33 W/(m K) along a, 1.33 along b and 0.61 along c. Tunnelling isn't calculated again for the mean values without four-phonon scattering, with one isotope of each element and in grains, but is held at 0.11 W/(m K).", "By the fitted force constants, the lowest optical mode at Γ is 76 cm⁻¹, moving the atoms mostly perpendicular to c, with 100% of its kinetic energy on Ba; and the lowest mode of the waves that double the cell, at q = (0, 0, 3/2), is 36 cm⁻¹, moving the atoms mostly perpendicular to c, with 92% of its kinetic energy on Ba. Under 40 cm⁻¹ the fit can be off by tens of cm⁻¹, and can hide a weak instability.", "At 600 K its phonons are strongly damped. Heat then also shifts their frequencies, which is left out, and can change the value by a third or more.", "A separate calculation of its harmonic spectrum, by frozen waves, found no imaginary mode at its own wavevectors."]}, "run_times": {"this_property": ["Drawing of randomly displaced supercells: 1 s on 4 vCPUs (AMD EPYC).", "r²SCAN+rVV10 single point, 60 runs: from 8 s (16 atoms, 2×2×2 k-mesh) to 23 s (24 atoms, 2×2×2 k-mesh) on 4 vCPUs (AMD EPYC), summing to 15 min.", "r²SCAN+rVV10 single point, 52 runs: from 8 s (28 atoms, 2×2×2 k-mesh) to 19 s (32 atoms, 2×2×2 k-mesh) on 16 vCPUs, summing to 9.7 min.", "r²SCAN DFPT permittivity and Born charges with their ground state (4 atoms, 196 k-points, further k-points of its own for the field's response): 16 s on 4 vCPUs (AMD EPYC).", "phono3py and FourPhonon, phonon Boltzmann transport with three-phonon scattering and randomly sampled four-phonon processes, after a fit of force constants to given forces (4 atoms, 3,249 three-phonon q-points): 2.3 min on 16 vCPUs (AMD EPYC).", "Together these used 4.2 vCPU-hours."]}}